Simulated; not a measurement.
{"formula": "NdCrS3", "space_group": "Pnma", "property": "dielectric response", "method": {"name": "r²SCAN finite displacements for the vibrations and the Born charges, by forces and Berry phases, and PBEsol+U (U = 2.8 eV on Cr) perturbation theory for the electronic permittivity, at 0 K, in its magnetic order", "program": "our DFT code", "known_error": "In our tests on magnetic insulators, nearly all with a U, PBEsol's electronic permittivity on its own structures was typically 17% above the measured one (17 crystals, whose mean errors ran from 5 to 40%), and in CrN, where it stood in as it does here, both permittivities were about 35% above those of one measured film, but no tested crystal had 4f in the core."}, "notes": ["The indices and the reflectance, at normal incidence, hold well below the gap and above the vibrations, and the polarisability is by Clausius and Mossotti's relation. A single permittivity is a mean over directions, and the single index and the reflectance follow from the mean electronic permittivity. The principal indices are listed lowest first, and the birefringence is their spread.", "Tensors have x along a and y in the plane of a and b, and a Born tensor is that of the atom at its site's listed position, with a row for each direction of the field. An element's sites are numbered in the structure's order.", "The listed frequencies are harmonic, at Γ and transverse, with each degenerate set given once. Stability away from Γ wasn't calculated.", "The remaining notes are on the crystal's structure and ground state.", "The measured crystal that matches it was made under high pressure, and may be only metastable at normal pressure.", "Nd is calculated as trivalent, with its 4f electrons held in the core, so their moment and levels are left out. Its PAW file is pslibrary's, regenerated with an added f projector that was set by agreement with VASP.", "r²SCAN can choose the wrong magnetic order, or give one to a crystal that really has none."], "caution": "Some of these results are doubtful; see the notes after them.", "values": {"static_permittivity": 21.0, "electronic_permittivity": 12.0, "ionic_permittivity": 9.0, "refractive_index": 3.47, "principal_refractive_indices": [3.301, 3.441, 3.662], "birefringence": 0.361, "reflectance_below_the_gap": 0.305, "electronic_polarisability_Å3_per_formula_unit": 18.0, "static_permittivity_tensor": [[21.4, 0, 0], [0, 21.8, 0], [0, 0, 19.9]], "electronic_permittivity_tensor": [[11.8, 0, 0], [0, 13.4, 0], [0, 0, 10.9]], "born_charges_e": [{"site": "Nd", "mean": 4.31, "tensor": [[4.47, 0, -0.24], [0, 3.63, 0], [0.11, 0, 4.81]]}, {"site": "Cr", "mean": 2.45, "tensor": [[1.78, 0, 0.48], [0, 3.72, 0], [0.42, 0, 1.84]]}, {"site": "S1", "mean": -2.36, "tensor": [[-2.65, 0, 0.23], [0, -2.09, 0], [0.17, 0, -2.34]]}, {"site": "S2", "mean": -2.33, "tensor": [[-1.67, 0, -0.51], [0, -3.28, 0], [-0.38, 0, -2.04]]}, {"site": "S3", "mean": -2.06, "tensor": [[-1.93, 0, -0.4], [0, -1.98, 0], [-0.1, 0, -2.27]]}], "infrared_active_frequencies_cm-1": [83, 97, 110, 115, 134, 143, 152, 211, 212, 222, 243, 253, 269, 277, 282, 297, 298, 308, 322, 327, 355, 378], "permittivity_that_each_adds": [0.01, 0.49, 0.26, 1.29, 1.9, 0.14, 0.13, 0.62, 0.42, 0.45, 1.44, 0.13, 0.04, 0.01, 0.66, 0.03, 0.45, 0.07, 0.04, 0.0, 0.41, 0.03], "other_optical_frequencies_cm-1": [66, 73, 79, 97, 102, 108, 109, 123, 126, 131, 142, 151, 165, 186, 211, 212, 221, 227, 236, 241, 243, 257, 266, 267, 279, 286, 300, 300, 302, 313, 314, 321, 324, 335, 351], "highest_polar_longitudinal_frequency_cm-1": 380}, "structure": {"cell": {"a": 7.729, "b": 3.777, "c": 13.154}, "sites": [["Nd", "4c", 0.0907, 0.25, 0.171], ["Cr", "4c", 0.3452, 0.25, 0.9484], ["S", "4c", 0.1955, 0.25, 0.7899], ["S", "4c", 0.3374, 0.25, 0.5047], ["S", "4c", 0.4831, 0.25, 0.1097]], "relaxed_in": "r²SCAN", "starting_structure": "a measured one from the Crystallography Open Database"}, "ground_state": {"method": "r²SCAN", "program": "our DFT code", "energy_above_hull_meV_per_atom": 0, "magnetic_order_without_4f_moments": "antiferromagnetic"}, "notes_on_the_results": {"notes": ["Perturbation theory here doesn't take r²SCAN with spin, so the electronic permittivity is PBEsol+U's, on the same structure. HSE06 gave no electronic permittivity. The response to a field didn't converge with the k-points of our usual mesh, and no finer one was run. So PBEsol stood in for HSE06, with a U of 2.8 eV on Cr. In our tests PBEsol+U's value was 8 to 34% above HSE06's in seven magnets, and 81% in one with a narrow gap, so it doesn't compare well with another crystal's in HSE06.", "Of the 9.00 that the ions add to the mean permittivity, 1.90 comes from the vibration at 134 cm⁻¹ (kinetic energy 44% Nd, 35% S and 21% Cr), 1.44 from that at 243 cm⁻¹ (86% S and 12% Cr) and 1.29 from that at 115 cm⁻¹ (48% Nd, 32% S and 20% Cr). The lowest vibration that adds 0.1 or more is at 97 cm⁻¹ (84% Nd and 10% S), and adds 0.49. The polar vibrations' mean frequency, weighted by what each adds and taken over inverse squares, is 157 cm⁻¹.", "The lowest optical vibration's kinetic energy is 91% Nd, and the highest one's 54% S and 46% Cr.", "With so narrow a gap the electronic permittivity can be far off.", "The structure's symmetry forbids piezoelectricity.", "For comparison, the crystal was relaxed again and calculated wholly in PBEsol, with a U of 2.8 eV on Cr. Its volume there is 3.2% smaller. Its gap on the k-mesh is then 0.35 eV. That gives a mean electronic permittivity of 12.42 and a static one of 20.0, with the lowest vibration at 70 cm⁻¹. That relaxation, and any run in PBEsol with phonons or Berry phases, count in this record's times, but not in its values.", "The remaining notes are on the crystal's structure and ground state.", "Against the structure on which the magnetic orders were first compared, the lowest one's relaxation strains the crystal by up to 1.1% and shifts atoms by up to 0.05 Å.", "Without a U, the gap in r²SCAN of a compound with moments on an open d shell can be several times too narrow."]}, "run_times": {"this_property": ["Our DFT code, r²SCAN finite-difference Γ-point phonons with their ground state (20 atoms, 120 k-points, spin-polarised): 23 min on 16 vCPUs (AMD EPYC).", "Our DFT code, r²SCAN single point with Berry-phase polarisation, 21 runs (20 atoms, 150 k-points, spin-polarised): 34 s to 1.7 min each on 16 vCPUs (AMD EPYC), summing to 24 min.", "Our DFT code, HSE06 single point (20 atoms, 24 k-points, spin-polarised): 8.5 min on 16 vCPUs (AMD EPYC).", "Our DFT code, HSE06 DFPT permittivity and Born charges with their ground state (20 atoms, 24 k-points, spin-polarised): 63 min on 32 vCPUs (AMD EPYC).", "Our DFT code, PBEsol+U single point, 18 runs (20 atoms, spin-polarised): from 14 s (16 k-points, light settings) to 44 s (24 k-points) on 4 vCPUs (AMD EPYC), summing to 7.7 min.", "Our DFT code, PBEsol+U single point, 3 runs (20 atoms, spin-polarised): from 32 s (120 k-points) to 37 s (112 k-points) on 16 vCPUs (AMD EPYC), summing to 1.8 min.", "Our DFT code, PBEsol+U search for the lowest filling of the orbitals, 3 runs (20 atoms, 8 k-points, spin-polarised, light settings): 11 to 12 s each on 4 vCPUs (AMD EPYC), summing to 34 s.", "Our DFT code, PBEsol+U single point with band energies, 4 runs (20 atoms, spin-polarised): from 36 s (112 k-points, bands at 4 k-points) to 92 s (120 k-points, bands at 96 k-points) on 16 vCPUs (AMD EPYC), summing to 4.1 min.", "Our DFT code, PBEsol+U DFPT permittivity and Born charges with their ground state (20 atoms, 120 k-points, 1,080-point k-mesh for the field's response in a reduced basis, spin-polarised): 13 min on 32 vCPUs (AMD EPYC).", "Our DFT code, PBEsol+U relaxation (20 atoms, 60 k-points, spin-polarised, 7 steps): 3.2 min on 16 vCPUs (AMD EPYC).", "Our DFT code, PBEsol+U DFPT Γ-point phonons, permittivity and Born charges with their ground state (20 atoms, 112 k-points, 1,080-point k-mesh for the field's response in a reduced basis, spin-polarised): 45 min on 32 vCPUs (AMD EPYC).", "Together these used 82 vCPU-hours."]}}